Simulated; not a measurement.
{"formula": "Ni5Ge3", "space_group": "Cmmm", "property": "electric field gradients and quadrupole couplings", "method": {"name": "r²SCAN", "program": "our DFT code", "known_error": "In our tests on 74 crystals, 83 quadrupole couplings of various elements lay typically 10% from the measured ones, and within 25% four times in five, though small ones can be far off."}, "notes": ["The gradients are for atoms at rest. Vzz is the tensor's principal value of largest size. A coupling is the size of eQVzz/h, for the isotope's tabulated quadrupole moment Q (Stone, IAEA, INDC(NDS)-0833, 2021). A site's number counts its element's sites in the structure's order."], "caution": "Some of these results are doubtful; see the notes after them.", "structure": {"cell": {"a": 6.434, "b": 7.674, "c": 3.803}, "sites": [["Ni", "2a", 0, 0, 0], ["Ni", "4e", 0.25, 0.25, 0], ["Ni", "4h", 0.2972, 0, 0.5], ["Ge", "2b", 0.5, 0, 0], ["Ge", "4j", 0, 0.2008, 0.5]], "relaxed_in": "r²SCAN", "starting_structure": "a calculated one from the Alexandria database"}, "values": {"sites": {"Ni1": {"Vzz_1e21_V_per_m2": -1.9, "asymmetry": 0.37, "isotope": "61Ni", "quadrupole_coupling_size_MHz": 7.45, "highest_NQR_line_MHz": 3.81}, "Ni2": {"Vzz_1e21_V_per_m2": -4.89, "asymmetry": 0.1, "isotope": "61Ni", "quadrupole_coupling_size_MHz": 19.2, "highest_NQR_line_MHz": 9.6}, "Ni3": {"Vzz_1e21_V_per_m2": -0.75, "asymmetry": 0.79, "isotope": "61Ni", "quadrupole_coupling_size_MHz": 2.94, "highest_NQR_line_MHz": 1.62}, "Ge1": {"Vzz_1e21_V_per_m2": 10.3, "asymmetry": 0.3, "Vzz_axis": "along b", "isotope": "73Ge", "quadrupole_coupling_size_MHz": 48.6, "highest_NQR_line_MHz": 8.04}, "Ge2": {"Vzz_1e21_V_per_m2": 6.19, "asymmetry": 0.67, "Vzz_axis": "along b", "isotope": "73Ge", "quadrupole_coupling_size_MHz": 29.3, "highest_NQR_line_MHz": 4.71}}}, "ground_state": {"method": "r²SCAN", "program": "our DFT code", "energy_above_hull_meV_per_atom": 92, "magnetic_order": "none"}, "notes_on_the_results": {"notes": ["By Löwdin's projections, Ge1's p orbital along the axis of Vzz holds 0.92 electrons, and the two across it 1.09 each on average; Ge2's p orbital along the axis of Vzz holds 0.95 electrons, and the two across it 1.08 each on average. These counts move charge from anions to cations, so they compare only between sites with like neighbours, and to about 0.03 electron. In our tests an imbalance of under 0.2 electron followed the gradient poorly.", "The gradient at Ni1, Ni2 and Ni3 is less sure than the known error says. In our repeats of gradients over 0.3 × 10²¹ V/m² that passed our other checks, our DFT code's and VASP's sizes differed by over a quarter at 17 of 48 sites of Ni and 12 of 44 of Ir, against 4% of all others.", "At Ni1, Ni2 and Ni3, a coarser mesh of k-points may change the gradient by up to a quarter, or by 0.04 × 10²¹ V/m² where it is small.", "The remaining notes are on the crystal's structure and ground state.", "The crystal lies 92 meV per atom above another structure of this formula, one from the Materials Project in space group C2/c."]}, "run_times": {"this_property": ["Our DFT code, r²SCAN single point with electric field gradients, 2 runs (8 atoms): 19 s (2,000 k-points) and 34 s (4,352 k-points) on 16 vCPUs (AMD EPYC).", "Our DFT code, r²SCAN single point (8 atoms, 896 k-points): 43 s on 4 vCPUs (AMD EPYC).", "Together these used 17 vCPU-minutes."]}}